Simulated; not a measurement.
{"formula": "InGa3O6", "space_group": "P-1", "property": "a calculation that gave no result", "of": {"calculation": "band gap's change with temperature"}, "method": {"name": "the non-adiabatic theory of Allen, Heine and Cardona, with r²SCAN's electrons and harmonic phonons from displaced atoms in a supercell", "program": "VASP 6.6.1, and our DFT code for the ground state and the response to a field"}, "notes": ["The remaining notes are on the crystal's structure and ground state.", "The gap in r²SCAN is typically 20 to 30% too narrow, by our tests."], "structure": {"cell": {"a": 6.289, "b": 6.498, "c": 6.677, "alpha": 72, "beta": 61.95, "gamma": 75.79}, "sites": [["In", "2i", 0.0768, 0.3118, 0.195], ["Ga", "2i", 0.1081, 0.1729, 0.7089], ["Ga", "2i", 0.4052, 0.8117, 0.2941], ["Ga", "2i", 0.4222, 0.6883, 0.8169], ["O", "2i", 0.0628, 0.6664, 0.0614], ["O", "2i", 0.1295, 0.9665, 0.2635], ["O", "2i", 0.2392, 0.3233, 0.4042], ["O", "2i", 0.3013, 0.6778, 0.6035], ["O", "2i", 0.3683, 0.0101, 0.7688], ["O", "2i", 0.4555, 0.3527, 0.9321]], "relaxed_in": "r²SCAN", "starting_structure": "an ordered model of a disordered alloy, made by putting other elements into a structure from the Materials Project or the Crystallography Open Database and relaxing it with the learned potential PET-OMat"}, "ground_state": {"method": "r²SCAN", "program": "our DFT code", "energy_above_hull_meV_per_atom": 12, "magnetic_order": "none"}, "notes_on_the_results": {"notes": ["In VASP's runs for the vibrations, its electrons didn't reach self-consistency within our tolerance and number of steps."]}, "run_times": {"this_calculation": ["Our DFT code, r²SCAN single point, 8 runs (20 atoms): from 11 s (80 k-points) to 15 s (180 k-points) on 16 vCPUs (AMD EPYC), summing to 1.7 min.", "Our DFT code, r²SCAN DFPT permittivity and Born charges with their ground state (20 atoms, 80 k-points, 80-point k-mesh for the density and further k-points of its own for the field's response): 96 s on 16 vCPUs (AMD EPYC).", "The learned potential PET-OMAD, relaxation, and quasi-harmonic phonons in supercells (20-atom unit cell): 3.8 min on 16 vCPUs (AMD EPYC).", "Our DFT code, r²SCAN single point with band energies, 7 runs (20 atoms, 48 k-points): from 9 s to 11 s (both of those: bands at 97 k-points) on 16 vCPUs (AMD EPYC), summing to 70 s.", "The learned potential PET-MAD, relaxation, and quasi-harmonic phonons in supercells (20-atom unit cell): 4.0 min on 16 vCPUs (AMD EPYC)."]}}